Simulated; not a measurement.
{"formula": "Ba2GaMoO6", "space_group": "I4/mmm", "property": "magnetic ground state among collinear orders", "method": {"name": "r²SCAN+U (U = 2.7 eV on Mo)", "program": "dft", "known_error": "On oxides and halides with a U in our tests, it told rightly whether a magnet has a net moment or is an antiferromagnet in 158 of 184, missed measured ordered moments by 0.3 μB on average, and gave an order to 10 of 11 that really have none. Its competing phases and elements may have used any of our builds. Put on one zero, their energies agreed within 0.13 meV per atom in nine of ten, but about one magnetic run in fifty ended in another state."}, "notes": ["The moments are spins alone, and a site's is that within a sphere whose radius is about 0.4 of its atom's shortest bond. That holds only a third to three quarters of a 4d or 5d ion's spin.", "A label such as O1 counts that element's sites, in the structure's order.", "The gap in r²SCAN+U may be too narrow, but a U on Mo or W can also open a gap in a crystal that is really a metal.", "A U can give moments to a compound with one d electron that really has none, as it does the metal SrVO₃, and VO₂, whose ions really pair."], "caution": "Some of these results are doubtful; see the notes after them.", "structure": {"cell": {"a": 5.707, "c": 7.96}, "sites": [["Ba", "4d", 0, 0.5, 0.25], ["Ga", "2a", 0, 0, 0], ["Mo", "2b", 0, 0, 0.5], ["O", "4e", 0, 0, 0.2602], ["O", "8h", 0.248, 0.248, 0]], "relaxed_in": "r²SCAN+U (U = 2.7 eV on Mo)", "starting_structure": "a calculated one from the Alexandria database"}, "values": {"magnetic_order": "antiferromagnetic", "kind_of_order_is_decided_in_this_method": true, "net_moment_μB_per_formula_unit": 0.0, "site_moments_μB": {"Mo": [0.52, -0.52], "O1": [0.03, -0.03], "O2": [0.04, -0.04]}, "list_of_orders": [{"order": "the ground state's order (spins opposed in half of the Mo–Mo pairs at 5.67 Å and all at 5.71 Å)", "energy_meV_per_magnetic_atom": -12.2}, {"order": "spins opposed in half of the Mo–Mo pairs at 5.67 Å and half at 5.71 Å", "energy_meV_per_magnetic_atom": -6.2}, {"order": "parallel spins", "energy_meV_per_magnetic_atom": 0}, {"order": "spins opposed in all of the Mo–Mo pairs at 5.67 Å and none at 5.71 Å", "energy_meV_per_magnetic_atom": 0.0}]}, "ground_state": {"method": "r²SCAN+U", "program": "dft", "energy_above_hull_meV_per_atom": 42}, "notes_on_the_results": {"notes": ["By their coarse meshes of k-points, the list's energies can be several meV off.", "Spins are opposed in half of the Mo–Mo pairs at 5.67 Å and in all at 5.71 Å. The spins form alternating (110) layers, 4.0 Å apart.", "This is the lowest state found from five collinear starts. The list's distances and energies, per Mo, are from rougher runs with fewer k-points, on the structure relaxed from parallel spins. With the two compared states relaxed and with the full k-points, this state lies 12.2 meV per Mo below parallel spins. The list leaves out the state without moments, which lies at +533.", "The electrons with a U may settle in several states, and this is the lowest that a search found in this cell."]}}